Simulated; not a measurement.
{"formula": "In2SbP", "space_group": "P-4m2", "property": "piezoelectric response", "method": {"name": "r²SCAN+rVV10, from the Berry phases and stresses of strained cells, the Born charges and the vibrations at Γ, at 0 K, with the response to a field in r²SCAN", "program": "dft", "known_error": "In our tests of r²SCAN on three crystals like wurtzite, d₃₃ was 2 to 20% from the measured one, and a soft crystal's coefficients, or those whose electrons' and atoms' parts largely cancel, can be much further off."}, "notes": ["The values leave out spin–orbit coupling."], "caution": "Some of these results are doubtful; see the notes after them.", "structure": {"cell": {"a": 4.38, "c": 6.221}, "sites": [["In", "2g", 0, 0.5, 0.2748], ["Sb", "1a", 0, 0, 0], ["P", "1c", 0.5, 0.5, 0.5]], "relaxed_in": "r²SCAN+rVV10", "starting_structure": "a calculated one from the Open Quantum Materials Database"}, "values": {"largest_longitudinal_e_C_per_m2": null, "largest_longitudinal_d_pC_per_N": null, "largest_shear_d_pC_per_N": null, "size_of_hydrostatic_d_pC_per_N": null, "largest_longitudinal_g_mV_m_per_N": null, "largest_thickness_coupling_k2_percent": null, "largest_shear_thickness_coupling_k2_percent": null, "largest_clamped_film_e31f_C_per_m2": null, "largest_harvesting_figure_GPa": null, "e_C_per_m2": null, "d_pC_per_N": null}, "ground_state": {"method": "r²SCAN+rVV10", "program": "dft", "energy_above_hull_meV_per_atom": 51, "magnetic_order": "none"}, "notes_on_the_results": {"notes": ["Those differ slightly, which adds to the error of any difference between the runs, and can by itself fail a check.", "No reliable coefficients were found. A strained cell's Berry phase couldn't be found, as happens where a gap nearly closes.", "Its numbers would have been too unsure to count in any case. In r²SCAN+rVV10 the gap is only 0.10 eV, just under our limit of 0.1 eV, below which the response to a field may not be converged.", "The remaining notes are on the crystal's structure and ground state.", "In r²SCAN+rVV10, a gap as narrow as this crystal's is often half the real one, or less."]}, "run_times": {"this_property": ["r²SCAN+rVV10 finite-difference Γ-point phonons with their ground state (4 atoms, 288 k-points): 22 s on 16 vCPUs (AMD EPYC).", "r²SCAN DFPT permittivity and Born charges with their ground state (4 atoms, 288 k-points, 6,292-point k-mesh for the density and further k-points of its own for the field's response): 3.2 min on 4 vCPUs (AMD EPYC).", "r²SCAN+rVV10 single point with Berry-phase polarisation (4 atoms, 968 k-points): 46 s on 4 vCPUs (AMD EPYC).", "r²SCAN+rVV10 single point with Berry-phase polarisation (4 atoms, 968 k-points): 30 s on 16 vCPUs (AMD EPYC).", "r²SCAN+rVV10 single point with Berry-phase polarisation (4 atoms, 968 k-points): 8 s on 16 vCPUs (AMD EPYC).", "r²SCAN+rVV10 single point with Berry-phase polarisation, stopped by an error, 2 runs (4 atoms, 968 k-points): 20 to 28 s each on 16 vCPUs (AMD EPYC).", "Together these used 45 vCPU-minutes."]}}